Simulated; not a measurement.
{"formula": "KCrF3", "space_group": "I4/mcm", "property": "band gap and magnetic moments under pressure", "method": {"name": "r²SCAN+U (U = 1 eV on Cr), from cells of slightly less and more volume with the shape and atoms relaxed, at 0 K", "program": "dft", "known_error": "In our tests of r²SCAN on nine mostly stiff crystals without moments, the gap's dE/d ln V was on average 1.0 eV from the measured one and its dE/dP 7 meV per GPa, though a soft crystal's error per GPa can be many times that, and those tests say nothing of a magnet's slopes."}, "notes": ["The remaining notes are on the crystal's structure and ground state.", "In our tests on five chlorides and bromides, the gap in r²SCAN with a U was up to 1.5 eV too narrow. We have tested no fluoride, whose gap may be several eV too narrow.", "r²SCAN+U can choose the wrong magnetic order, or give one to a crystal that really has none."], "caution": "Some of these results are doubtful; see the notes after them.", "values": {"gap_slope_with_pressure_meV_per_GPa": -62.6, "gap_slope_with_log_volume_eV": 3.6, "least_direct_gap_slope_with_log_volume_eV": 3.44, "log_moment_slope_with_log_volume": 0.05, "hydrostatic_bulk_modulus_GPa": 57.4}, "structure": {"cell": {"a": 6.055, "c": 8.004}, "sites": [["K", "4a", 0, 0, 0.25], ["Cr", "4d", 0, 0.5, 0], ["F", "4b", 0, 0.5, 0.25], ["F", "8h", 0.2297, 0.7297, 0]], "relaxed_in": "r²SCAN+U (U = 1 eV on Cr)", "starting_structure": "a measured one from the Crystallography Open Database"}, "ground_state": {"method": "r²SCAN+U", "program": "dft", "energy_above_hull_meV_per_atom": 46, "band_gap_eV": 1.99, "magnetic_order": "antiferromagnetic"}, "notes_on_the_results": {"notes": ["With 2% less and more volume (steps of 0.02 in ln V), and the shape and atoms relaxed, in the same magnetic order, the pressure changes by +1.22 and −1.08 GPa, which is a bulk modulus of 57.4 GPa. Each 1% of volume changes a by 0.42% and c by 0.16%.", "The r²SCAN+U gap changes by −73 meV when squeezed and by +71 meV when stretched, so dE/d ln V is 3.60 eV and dE/dP is −62.6 meV per GPa.", "The least direct gap changes by −69 meV when squeezed and by +68 meV when stretched, so its dE/d ln V is 3.44 eV and its dE/dP is −59.9 meV per GPa.", "The integral of the spin density's size, which is 0.80 μB per atom, changes by −0.10% when squeezed and by +0.10% when stretched, so d ln m/d ln V is 0.05.", "Its elastic constants didn't settle whether the structure is mechanically stable, and these results are for it with its symmetry kept.", "The remaining notes are on the crystal's structure and ground state.", "The lowest calculated mixture of competing phases rests on the fitted energy of Cr, with which that metal's compounds are usually off by 0.1 eV for each of its atoms, and seldom by over 0.3. Alloys and other metal-rich compounds of Cr are left out in r²SCAN+U, and one of them might lower the mixture."]}, "run_times": {"this_property": ["r²SCAN+U relaxation in a fixed cell, 5 runs (20 atoms, 150 k-points, spin-polarised): from 11 s (1 step) to 23 s (3 steps) on 16 vCPUs, summing to 86 s.", "r²SCAN+U single point with band energies, 3 runs (20 atoms, 150 k-points, bands at 18 k-points, spin-polarised): 8 to 23 s each on 16 vCPUs, summing to 47 s.", "Together these used 35 vCPU-minutes."]}}